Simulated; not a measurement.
{"property": "core-level binding energies and their shifts (XPS)", "surface": "hydroxylated bixbyite Y₂O₃(111), with 3.1 bridging OH per nm²", "species": "SiMe3Cl (chlorotrimethylsilane), after a reaction on the surface. It is split into C3H9Si (bonded to the surface's O) and Cl (bonded to the surface's Y). Within the adsorbate 1 Si–Cl bond opened. Within the slab 1 O–H bond opened and 1 O–H bond formed.", "structure_from": "r²SCAN+rVV10 in our DFT code relaxed it, after a search with a learned potential. That search was for the whole adsorbate and met this product on the way, so other products may lie lower, and the barrier to it wasn't calculated. In that functional it lies at -3.09 eV from the clean slab and the free adsorbate.", "series": ["Core levels of the products of the adsorption of trimethylsilyl compounds, Me3SiX, on hydroxylated bixbyite Y₂O₃(111), with 3.1 bridging OH per nm², changing the group X", "Core levels of the products of the adsorption of the methylchlorosilanes on hydroxylated bixbyite Y₂O₃(111), with 3.1 bridging OH per nm², changing the number of Cl", "Core levels of the products of the adsorption of SiMe3Cl on hydroxylated crystalline oxides, changing the oxide", "Core levels of the products of the adsorption of SiMe3Cl on bixbyite Y₂O₃(111), changing how the surface is ended"], "slab": "The slab was cut from the bulk crystal, with 3 trilayers, of which the lowest is held. Water was split on it, at places that were sought with the learned potential PET-MAD and ranked in r²SCAN+rVV10. Its back has the same ending, which is held too. Here its cell has 21 H, 78 O, 48 Y, Si, 3 C and Cl in all, on 1.94 nm², which makes 0.52 of the added species per nm².", "definition": "A binding energy is the energy that takes one electron out of that atom's core shell, with the other electrons relaxed and the nuclei held, as in the main line of an X-ray photoelectron spectrum (XPS). It counts from the clean face's vacuum level, with the substrate's own lines held where they are on the clean face, as spectra are aligned in practice. A measured spectrum counts from the sample's Fermi level, and so lies several eV lower, so it's the distances between the lines here, the substrate's included, that compare with one. A shift is this line less the other, so that a positive one is a higher binding energy. Its initial-state part is the change in the depth of the shell's Kohn–Sham level without a hole, and its final-state part is the rest, which is negative where the hole is better screened. Satellites, multiplets and vibrations are left out.", "method": "Plane-wave PAW DFT in VASP 6.6.1, in r²SCAN, HSE06 and PBEsol, all on that one structure, with a cutoff of 450 eV, real-space projectors, Gaussian smearing of 0.05 eV, the Γ point, and the Coulomb kernel cut off across the vacuum. The PAW files are H, O, Y_sv, Si_GW, C and Cl_GW. Each energy is the difference of two self-consistent total energies, with and without the hole (ΔSCF). The hole is spherical and has no spin, and the rest of the core is frozen. The runs have no spin. The electron leaves the slab. Our own classical correction turns the thin slab, with a hole in every cell, into a thick solid with one hole. It treats the hole as a charge in a layered dielectric (after Komsa and Pasquarello, Phys. Rev. Lett. 110, 095505, 2013), whose permittivity is the slab's own answer to a field in r²SCAN. With a hole the bands' fillings are held, with few or no empty bands, so VASP's warnings of too few bands and of their order are expected. The energy is minimised until a step gains under 3 meV, or for at most 16 steps (twice, if those still gain over 30), in PBEsol from the ground state's orbitals, and then in each other functional from the last one's. That aims at the state which grows out of the ground state, though where the hole pulls an empty level down, electrons can drift into it. Charges are Bader's, from critic2, and count the hole's own. They're only a rough guide to a shift, since a hole makes its atom's basin swell, and the border between two atoms of one element moves easily. So a species' gain of Bader electrons overstates what the hole draws from the slab, most of all where its atom is bonded to the surface. A bond here is a distance within about 0.4 Å of the sum of two covalent radii. For H that is 0.3 Å, so a line's fragment may be named without an H that bridges to the surface.", "scale": "The calculation gives only differences, so each functional is made to match one measured line of each element, which no shift depends on: Si 2p3/2 at 107.1 eV in SiH4 gas (our estimate from the 107.3 eV that Ozaki et al., 2016 give for Si 2p, which we take for the doublet's centre); Cl 2p3/2 at 207.39 eV in HCl gas (as given by Beach, 1985); C 1s at 290.84 eV in CH4 gas (as given by Wang and Chong, 2025); Y 3d5/2 at 155.8 eV from the Fermi level in yttrium (as given by the X-Ray Data Booklet), with HSE06 made to match r²SCAN on YCp3 gas instead; O 1s at 539.9 eV in H2O gas (as given by Ozaki et al., 2016). ", "known_errors": "Our lab check was on OH, water and small molecules on oxides, half of them on TiO₂. r²SCAN missed 14 measured shifts between two lines of one element in one sample by 0.30 eV on average, or 11% of their mean size (HSE06 by 0.31 eV and PBEsol by 0.29 eV), and by 1.1 at most, and had the right sign in 14 of the 14 of 0.2 eV or more. It missed 4 distances between lines of unlike elements by 0.34 eV on average, or 0.16% (HSE06 by 0.26 eV and PBEsol by 0.53 eV), and by 0.5 at most. That met our own marks. It had no case like this one, with such a species on this sort of substrate, so these values' errors may be larger. A transition metal's own line in a compound is less sure: r²SCAN missed 6 measured shifts of Ti, Cr, Fe and Co between gases by 0.45 eV on average, or 18% (HSE06 by 0.30 eV). The scale of Y is set in a metallic crystal, and carries over to other materials less well. On such scales r²SCAN's binding energies of gases were off from measurements by -0.1 to +0.1 eV for Sn, -1.2 to -0.3 eV for Ti, -1.1 to -0.3 eV for Cr, +0.3 to +0.4 eV for Fe and +0.2 to +0.9 eV for Co (at most 0.3%), and no other element was tested. A distance between such a line and another element's has that error too, and shifts between like compounds should be surer. On the molecules by which we chose the PAW files, r²SCAN's shifts differed on average from those of all-electron PySCF, whose whole core relaxes, by 0.18 eV for Si (7%; 6 molecules; 0.11 eV in the final-state part alone), 0.09 eV for Cl (3%; 7 molecules; 0.03 eV in the final-state part alone), 0.05 eV for C (1%; 10 molecules; 0.03 eV in the final-state part alone), 0.01 eV for Y (1%; 3 molecules; 0.03 eV in the final-state part alone) and 0.03 eV for O (2%; 8 molecules; 0.05 eV in the final-state part alone). In tests on a few insulators and semiconductors, a line moved by 0.03 eV on average and 0.16 at most with the holes twice as far apart, at the same coverage (21 holes, in PBEsol); by 0.03 eV on average and 0.10 at most with a thicker slab (9 holes, in PBEsol); by 0.01 eV on average and 0.08 at most with a finer k-mesh (15 holes, in PBEsol); by 0.03 eV on average and 0.13 at most with a cutoff of 600 eV and exact projectors (9 holes, in r²SCAN). Between our thin slabs of one compound, the distance of the substrate's own lines from each other varies by up to about 0.4 eV (0.7 in SrTiO₃). No shift of a surface species from a free molecule was checked against measurements, and such a one also has the error of the face's vacuum level. The lines are for this coverage, and include the field of the species in the other cells. In three PBEsol tests outside metals, a quarter of the coverage moved a line by 0.14 to 0.37 eV, or 14 to 27% of the species' change to the vacuum level. A line also depends on its structure: bonds 0.02 Å shorter moved one molecule's Hf 4f by 0.22 eV.", "substrate": {"about": "Its own lines are of a hole on one atom near the clean slab's middle, which is only 4 Å under its outermost atoms, moved by their initial-state shifts to the mean of that element's atoms there.", "binding_energy_eV": {"Y 3d5/2": {"r²SCAN": 159.92, "HSE06": 160.01, "PBEsol": 159.85}, "O 1s": {"r²SCAN": 532.89, "HSE06": 532.81, "PBEsol": 533.15}}, "standard_deviation_of_those_atoms'_levels_in_r²SCAN_eV": {"Y": 0.16, "O": 0.09}, "electronic_permittivity_in_the_slab's_middle_in_r²SCAN": 3.9, "change_of_the_vacuum_level_from_the_clean_face's_in_r²SCAN_eV": 0.31}, "lines": [{"line": "Si 2p3/2", "atom": "Si1", "which_is": "Si in C3H9Si, bonded to 3 C, and to O of the surface", "atoms_like_it_with_itself": 1, "bond_lengths_ang": {"C": [1.87, 1.87, 1.88], "surface O": [1.64]}, "height_over_the_clean_face's_outermost_heavy_atom_ang": 1.8, "binding_energy_eV": {"r²SCAN": 104.64, "HSE06": 104.66, "PBEsol": 104.61}, "shifts": [{"from": "free SiMe3Cl's Si bonded to 3 C and Cl", "eV": {"r²SCAN": -2.27, "HSE06": -2.29, "PBEsol": -2.29}, "initial-state_part_in_r²SCAN_eV": -1.4, "final-state_part_in_r²SCAN_eV": -0.87}], "in_r²SCAN": {"bader_charge_without_and_with_the_hole_e": [2.91, 2.25], "species'_gain_of_bader_electrons_with_the_hole": 0.26, "correction_for_the_hole's_images_already_included_eV": 2.0}}, {"line": "Cl 2p3/2", "atom": "Cl2", "which_is": "Cl, bonded to 3 Y of the surface", "atoms_like_it_with_itself": 1, "bond_lengths_ang": {"surface Y": [2.95, 2.98, 2.99]}, "height_over_the_clean_face's_outermost_heavy_atom_ang": 0.4, "binding_energy_eV": {"r²SCAN": 202.28, "HSE06": 202.23, "PBEsol": 202.33}, "shifts": [{"from": "free SiMe3Cl's Cl bonded to Si", "eV": {"r²SCAN": -3.04, "HSE06": -3.07, "PBEsol": -2.99}, "initial-state_part_in_r²SCAN_eV": -1.57, "final-state_part_in_r²SCAN_eV": -1.47}], "in_r²SCAN": {"bader_charge_without_and_with_the_hole_e": [-0.82, -0.02], "species'_gain_of_bader_electrons_with_the_hole": 0.17, "correction_for_the_hole's_images_already_included_eV": 1.8}}, {"line": "C 1s", "atom": "C3", "which_is": "C in C3H9Si, bonded to 3 H and Si", "atoms_like_it_with_itself": 2, "bond_lengths_ang": {"H": [1.09, 1.09, 1.1], "Si": [1.87]}, "height_over_the_clean_face's_outermost_heavy_atom_ang": 2.3, "binding_energy_eV": {"r²SCAN": 288.21, "HSE06": 288.23, "PBEsol": 288.24}, "shifts": [{"from": "free SiMe3Cl's C bonded to 3 H and Si", "eV": {"r²SCAN": -1.94, "HSE06": -1.94, "PBEsol": -1.96}, "initial-state_part_in_r²SCAN_eV": -1.0, "final-state_part_in_r²SCAN_eV": -0.94}], "in_r²SCAN": {"bader_charge_without_and_with_the_hole_e": [-0.77, -1.41], "species'_gain_of_bader_electrons_with_the_hole": 0.1, "correction_for_the_hole's_images_already_included_eV": 2.06}}, {"line": "C 1s", "atom": "C4", "which_is": "C in C3H9Si, bonded to 3 H and Si", "atoms_like_it_with_itself": 1, "bond_lengths_ang": {"H": [1.09, 1.09, 1.1], "Si": [1.88]}, "height_over_the_clean_face's_outermost_heavy_atom_ang": 2.5, "binding_energy_eV": {"r²SCAN": 288.64, "HSE06": 288.67, "PBEsol": 288.65}, "shifts": [{"from": "free SiMe3Cl's C bonded to 3 H and Si", "eV": {"r²SCAN": -1.51, "HSE06": -1.5, "PBEsol": -1.55}, "initial-state_part_in_r²SCAN_eV": -0.59, "final-state_part_in_r²SCAN_eV": -0.92}], "in_r²SCAN": {"bader_charge_without_and_with_the_hole_e": [-0.69, -1.38], "species'_gain_of_bader_electrons_with_the_hole": 0.09, "correction_for_the_hole's_images_already_included_eV": 2.08}}, {"line": "Y 3d5/2", "atom": "Y5", "which_is": "surface Y bonded to 5 O, and to Cl of the species", "atoms_like_it_with_itself": 3, "bond_lengths_ang": {"O": [2.25, 2.26, 2.28, 2.29, 2.33], "species Cl": [2.98]}, "height_over_the_clean_face's_outermost_heavy_atom_ang": -1.5, "binding_energy_eV": {"r²SCAN": 160.41, "HSE06": 160.51, "PBEsol": 160.29}, "shifts": [{"from": "the substrate's own line", "eV": {"r²SCAN": 0.49, "HSE06": 0.49, "PBEsol": 0.44}, "initial-state_part_in_r²SCAN_eV": 0.52, "final-state_part_in_r²SCAN_eV": -0.03}], "in_r²SCAN": {"bader_charge_without_and_with_the_hole_e": [2.21, 2.51], "range_of_the_like_atoms'_initial-state_shifts_from_this_one_eV": [-0.03, 0.03], "correction_for_the_hole's_images_already_included_eV": 1.66}}, {"line": "O 1s", "atom": "O6", "which_is": "surface O bonded to 2 Y, and to Si of the species", "atoms_like_it_with_itself": 1, "bond_lengths_ang": {"Y": [2.33, 2.45], "species Si": [1.64]}, "height_over_the_clean_face's_outermost_heavy_atom_ang": 0.1, "binding_energy_eV": {"r²SCAN": 534.37, "HSE06": 534.3, "PBEsol": 534.46}, "shifts": [{"from": "the substrate's own line", "eV": {"r²SCAN": 1.48, "HSE06": 1.49, "PBEsol": 1.32}, "initial-state_part_in_r²SCAN_eV": 0.74, "final-state_part_in_r²SCAN_eV": 0.74}], "in_r²SCAN": {"bader_charge_without_and_with_the_hole_e": [-1.59, -0.91], "correction_for_the_hole's_images_already_included_eV": 1.87}}, {"line": "O 1s", "atom": "O7", "which_is": "surface O bonded to H and 3 Y", "atoms_like_it_with_itself": 1, "bond_lengths_ang": {"H": [0.96], "Y": [2.38, 2.46, 2.46]}, "height_over_the_clean_face's_outermost_heavy_atom_ang": -0.3, "binding_energy_eV": {"r²SCAN": 535.98, "HSE06": 535.96, "PBEsol": 535.97}, "shifts": [{"from": "the substrate's own line", "eV": {"r²SCAN": 3.09, "HSE06": 3.15, "PBEsol": 2.82}, "initial-state_part_in_r²SCAN_eV": 1.82, "final-state_part_in_r²SCAN_eV": 1.27}], "in_r²SCAN": {"bader_charge_without_and_with_the_hole_e": [-1.41, null], "correction_for_the_hole's_images_already_included_eV": 1.76}}], "agreement_of_the_functionals": {"shifts_whose_sign_they_agree_on": 7, "shifts_whose_sign_they_disagree_on": 0, "their_mean_span": "0.10 eV, or 5% of the shifts' mean size"}, "clean_face's_top_atoms'_binding_energies_in_r²SCAN_eV": ["O bonded to H and 3 Y, 0.0 Å deep: 535.30", "O bonded to H and 3 Y, 0.1 Å deep: 535.96", "Y bonded to 6 O, 1.6 Å deep: 160.32", "O bonded to 3 Y, 0.6 Å deep: 532.53", "Y bonded to 5 O, 1.2 Å deep: 160.03", "O bonded to 4 Y, 1.8 Å deep: 532.79"], "structure": {"about": "In Å, with z along the outward normal. The atoms with lines are numbered, and the rest of the species and the slab's nearest atoms follow.", "cell_ang": [[14.966, 0.0, 0.0], [-7.483, 12.961, 0.0], [0.0, 0.0, 24.0]], "atoms": ["Si1 0.00 0.00 0.00", "Cl2 4.01 0.04 -1.34", "C3 0.80 -1.58 0.58", "C4 -1.71 0.15 0.78", "Y5 3.71 -2.24 -3.25", "O6 -0.17 -0.03 -1.63", "O7 -3.77 0.06 -2.07", "C 1.01 1.48 0.53", "H 2.05 1.39 0.21", "H 0.62 2.41 0.10", "H 1.01 1.60 1.61", "H 0.91 -1.61 1.67", "H 0.23 -2.46 0.29", "H 1.81 -1.68 0.15", "H -2.33 -0.72 0.54", "H -1.65 0.21 1.87", "H -2.24 1.04 0.43", "H -4.14 -0.02 -1.19", "O 5.67 -1.22 -3.68", "O 1.87 -3.37 -2.60", "O 3.72 -2.08 -5.52", "O 2.00 -0.78 -3.66", "O 4.24 -4.42 -3.87", "Y -1.73 1.17 -2.88", "Y -3.34 -2.12 -2.95", "Y 0.20 -2.01 -3.03", "Y -5.49 1.34 -3.29", "H -1.58 3.58 -0.94", "O -1.68 -0.73 -3.85", "Y 6.06 0.95 -3.25", "Y 2.17 1.42 -3.25", "O -3.40 2.31 -4.04", "O 6.03 -3.44 -1.70", "O -0.02 2.02 -3.86", "O 4.23 2.15 -3.68", "O -1.71 3.38 -1.87", "O -6.95 -0.05 -2.58", "O 2.06 3.56 -2.60", "H 5.85 -3.21 -0.79", "Y 3.96 -4.25 -6.10", "Y 2.22 -5.41 -3.23"]}, "run_times": ["the ground state of a slab in VASP, in PBEsol and then r²SCAN and then HSE06, with its answer to a field (152 atoms): 6,852 s on 16 vCPUs (Intel Xeon).", "a core hole of a slab in VASP, in PBEsol and then r²SCAN and then HSE06, 7 runs (152 atoms): 2,687 to 3,957 s each on 16 vCPUs (AMD EPYC, Intel Xeon)."]}